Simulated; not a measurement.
{"formula": "ScPuF6", "space_group": "Fm-3m", "property": "magnetic ground state among collinear orders", "method": {"name": "r²SCAN+U (U = 1 eV on Pu)", "program": "dft", "known_error": "Our tests don't give its error for the magnetic order of a compound of Np or Pu, and it can choose the wrong order, or give one to a crystal that really has none."}, "notes": ["The moments are spins alone, and a site's is that within a sphere whose radius is about 0.4 of its atom's shortest bond.", "The values with spin–orbit coupling rest on a further run, with no atom moved and the spins started along c. All the others leave it out. A small change in an actinide's spin doesn't show that the coupling matters little.", "The moments on plutonium are the spins alone, without the orbital moment, which opposes the spin and is usually as large or larger. The real moments on plutonium, and their order, may be quite different, or they may vanish. With five 5f electrons plutonium's real moment is about 1 μB at most, and with six it is zero, so a larger spin here doesn't mean a larger real moment.", "With spin–orbit coupling a gap in r²SCAN+U is usually too narrow, so it needn't be nearer the real one than the gap without."], "caution": "Some of these results are doubtful; see the notes after them.", "values": {"magnetic_order": "ferromagnetic", "kind_of_order_is_decided_in_this_method": false, "net_moment_μB_per_formula_unit": 5.0, "magnetisation_T": 0.36, "site_moments_μB": {"Pu": 4.39}, "with_spin_orbit": {"sizes_of_spin_moments_μB": {"Pu": 4.24}, "net_spin_moment_μB_per_formula_unit": 4.85}, "without_it_on_the_same_k_points": {"sizes_of_spin_moments_μB": {"Pu": 4.39}, "net_spin_moment_μB_per_formula_unit": 5.0}, "list_of_orders": [{"order": "parallel spins", "energy_meV_per_magnetic_atom": 0}, {"order": "spins opposed in none of the Pu–Pu pairs at 6.09 Å and all at 6.11 Å", "energy_meV_per_magnetic_atom": 0.1}, {"order": "spins opposed in half of the Pu–Pu pairs at 6.09 Å and half at 6.11 Å", "energy_meV_per_magnetic_atom": 0.1}, {"order": "spins opposed in all of the Pu–Pu pairs at 6.09 Å and half at 6.11 Å", "energy_meV_per_magnetic_atom": 0.2}]}, "structure": {"cell": {"a": 8.63}, "sites": [["Sc", "4a", 0, 0, 0], ["Pu", "4b", 0.5, 0.5, 0.5], ["F", "24e", 0.2338, 0, 0]], "relaxed_in": "r²SCAN+U (U = 1 eV on Pu)", "starting_structure": "a calculated one from the Alexandria database"}, "ground_state": {"method": "r²SCAN+U", "program": "dft", "energy_above_hull_meV_per_atom": 99}, "notes_on_the_results": {"notes": ["By their coarse meshes of k-points, the list's energies can be several meV off.", "The lowest orders that were compared lie within 1 meV per magnetic atom of each other, so in this method the crystal would order only below about 10 K, if at all, unless other pairs of spins couple more strongly.", "The magnetic order is undecided, since the lowest states are too close to rank with confidence. One of them has opposed spins and no net moment, and the values are for another.", "This is the lowest state found from four collinear starts. The list's distances and energies, per Pu, are from rougher runs with fewer k-points, on the structure relaxed from parallel spins. With the full k-points, and relaxed only where that promised a gain, the best other state lies within 0.1 meV per Pu of it.", "An order of the f orbitals strains the crystal by up to 0.5% and shifts atoms by up to 0.02 Å, which is averaged out in the structure that is given. Before that averaging, Pu has 6 F (4 at 2.28 and 2 at 2.32 Å).", "The electrons with a U may settle in several states, and this is the lowest that a search found in this cell. The orbitals with a U have less symmetry than the starting structure, and the atoms were free to follow. A run that starts from free atoms' orbitals, with high parallel spins, ends instead in a metal. That lies 115 meV per atom above the lowest state that a search of the orbitals finds, with both on a starting guess that a learned potential had relaxed and DFT hadn't."]}}